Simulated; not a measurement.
{"material": "amorphous SiO₂/largely crystalline HfO₂ with an oxide layer of 75% W and 25% Ce", "family": "dipole layers between amorphous silica and largely crystalline hafnia", "design": {"dopant": "W", "codopant": "Ce", "share": 25}, "added_cations_1e14_per_cm2": {"Ce": 1.81, "W": 5.44}, "method": "Learned potentials made this structure. NEP89 quenched the two films, and PET-MAD relaxed them, and then, with every mass set to 25 u, melted the middle of the stack at 5000 K, held it at 3200 K for 4.5 ps, cooled it to 1400 K in 9 ps and then to 100 K, and relaxed it. r²SCAN at 500 eV (PAW, Γ point, dipole correction) then relaxed it for up to 12 steps, towards 0.12 eV/Å. Atoms tagged 0 stayed where the potentials put them, and those tagged 2 moved as one body. The undoped stacks' and crystalline oxides' values were calculated beforehand in the DFT code, with the same PAW files. A threshold shift is the vacuum step of a blank, which is the same stack with a layer of HfO₂, less this stack's.", "check_against_measurements": "This method missed its check: for six elements, differences between mean shifts were 0.32 V off, where 0.25 was allowed and predicting no change gives 0.44. That supports a large change's direction, and not its size. The other quantities are unchecked. No measured shift was compared for Ce. No measured shift was compared for W.", "limits": "There is no silicon channel, gate metal or fixed charge, and the layer was put at the interface by hand. The potentials have no explicit long-range electrostatics. PET-MAD's energies favour large dipoles more than r²SCAN's do, so it probably exaggerates differences between layers. The slab's free faces can set its gap. The melt's height is fixed by an assumed volume for each oxide, which the added thickness mostly repeats.", "note": "This is one small glass. Its step scatters from glass to glass by 0.6 to 1.2 V, depending on the layer, so only the mean of many is a prediction. A state's shares are as the DFT code divides it among the atoms, and another division would give other shares.", "zero_of_the_shifts": "The blank only adds HfO₂ to HfO₂, which should shift nothing, yet its vacuum step lies 0.26 ± 0.05 V from that of the stack with no layer, for an unknown cause. So the zero of these shifts is unsure by about that much, and those from the blank were mostly more negative than the measured ones.", "threshold_shift_of_all_cells_V": {"mean": -0.38, "standard_error": 0.066, "cells": 123, "mean_from_the_stack_with_no_layer": -0.108}, "r2SCAN": {"vacuum_step_hafnia_less_silica_eV": -1.576, "slab_gap_eV": 1.724, "highest_filled_state_shares": {"O": 0.95, "Si": 0.0, "Hf": 0.04, "W": 0.01, "Ce": 0.0}, "lowest_empty_state_shares": {"O": 0.04, "Si": 0.0, "Hf": 0.0, "W": 0.0, "Ce": 0.96}, "threshold_shift_V": -0.281, "largest_force_left_eV_per_angstrom": 0.097, "dopants": {"Ce": {"effective_coordination_number": 4.39, "oxygen_bond_angstrom": 2.187, "share_of_its_oxygens_on_Si": 0.0, "share_of_its_oxygens_on_Hf": 0.44}, "W": {"effective_coordination_number": 4.79, "oxygen_bond_angstrom": 1.845, "share_of_its_oxygens_on_Si": 0.0, "share_of_its_oxygens_on_Hf": 0.77}}, "Si_O_Si_bridges": 47, "oxygens_on_one_Si": 2, "O_O_bonds": 0}, "structure_from_the_learned_potentials": {"cell_angstrom": [10.5, 10.5, 31.0], "elements": "O O Si O Si O O O O O Si Si O O O O O O O Si O O Si O O O O O Si O O O O Si O Si O Si O O Si O O O Si O O O Si O Si Si Si Si Si O O O O O O O O O Si Si Si Si O Si O Si Hf O O O Hf Hf O O O O O O Hf Hf O O O O O O O O O O O O O O O Hf Hf O O Hf Hf O O Hf Hf O O O Hf O O Hf Hf Hf O Hf O O O O O Hf O O Hf Hf O Hf O O O O Hf Hf O O Hf Hf O W O O W O O O W O W O O O O O O O O O W O O O O Ce O W O Ce", "tags": "000100110111100000111011001101010000010101100100101111111100111110000000112212212121222121111221222222112111122221221122112121122211211112121112111111111111111111111111111111", "positions_angstrom": [[3.497, 2.172, 6.507], [4.709, 10.22, 8.834], [0.591, 2.062, 8.869], [7.489, 2.574, 9.543], [2.102, 1.363, 6.517], [1.678, 7.81, 5.409], [0.613, 2.123, 10.481], [3.256, 3.83, 12.0], [9.574, 1.588, 8.525], [8.607, 0.469, 10.722], [6.915, 3.997, 9.958], [9.39, 5.194, 11.599], [5.574, 3.709, 10.802], [1.025, 2.388, 5.851], [9.637, 4.157, 6.6], [4.038, 8.484, 6.061], [7.383, 0.137, 8.476], [5.687, 0.768, 6.667], [4.824, 7.844, 11.02], [4.457, 4.703, 11.401], [10.243, 5.92, 10.417], [10.448, 8.305, 9.142], [4.608, 1.021, 9.843], [7.992, 4.706, 10.929], [1.365, 6.654, 7.789], [8.922, 6.267, 8.22], [8.311, 7.695, 10.511], [2.331, 7.837, 10.064], [2.509, 8.99, 6.167], [8.857, 9.228, 12.655], [2.26, 10.498, 5.642], [3.283, 1.429, 10.714], [4.19, 7.248, 8.438], [8.236, 1.189, 9.344], [9.948, 6.637, 5.874], [6.011, 10.142, 7.808], [7.526, 5.428, 6.18], [3.803, 7.165, 9.98], [5.747, 3.474, 6.582], [5.085, 9.929, 13.453], [4.978, 2.168, 7.121], [9.051, 6.413, 12.652], [10.164, 3.888, 12.213], [4.911, 2.234, 8.764], [9.001, 5.64, 6.728], [6.756, 7.73, 12.752], [5.216, 6.1, 6.542], [1.629, 1.094, 8.065], [0.289, 2.399, 12.03], [0.963, 3.523, 8.228], [5.228, 7.251, 12.501], [9.458, 7.061, 9.529], [5.627, 0.686, 12.663], [3.206, 2.235, 12.152], [8.248, 7.77, 12.158], [3.73, 5.585, 10.272], [5.152, 8.295, 16.039], [1.7, 2.066, 12.806], [6.573, 4.87, 8.634], [2.074, 9.091, 7.72], [7.224, 0.898, 12.991], [5.681, 0.671, 11.015], [9.846, 1.258, 12.792], [4.501, 1.836, 13.038], [8.569, 0.303, 12.314], [6.244, 4.941, 7.027], [4.938, 7.596, 7.069], [1.471, 7.997, 8.715], [6.199, 8.6, 7.342], [1.042, 6.544, 6.19], [1.518, 5.007, 5.907], [0.704, 3.779, 6.626], [9.92, 9.092, 21.462], [2.939, 10.294, 20.008], [6.35, 6.513, 23.776], [9.85, 3.99, 23.586], [6.394, 4.174, 21.233], [8.1, 5.398, 24.068], [8.096, 9.277, 25.522], [0.006, 10.009, 19.723], [6.35, 3.988, 23.584], [8.171, 5.22, 21.929], [2.85, 6.512, 23.778], [9.889, 5.168, 20.045], [4.599, 5.398, 24.068], [1.098, 0.15, 24.054], [8.103, 6.838, 25.588], [8.288, 10.452, 21.792], [9.849, 1.269, 23.768], [5.803, 2.127, 20.829], [2.705, 7.608, 19.872], [5.435, 7.882, 18.753], [1.986, 1.741, 18.357], [4.597, 9.278, 25.526], [4.6, 6.837, 25.591], [1.978, 2.339, 15.776], [6.347, 9.241, 23.572], [4.598, 4.024, 25.537], [9.85, 6.515, 23.766], [4.598, 1.582, 25.583], [9.85, 9.244, 23.57], [6.35, 7.987, 25.158], [3.747, 9.105, 14.706], [5.146, 4.433, 19.512], [2.85, 9.238, 23.572], [9.795, 3.659, 21.431], [1.2, 1.154, 20.211], [9.85, 7.595, 19.963], [6.377, 6.527, 20.723], [1.098, 5.398, 24.067], [9.85, 7.986, 25.153], [1.1, 4.024, 25.539], [1.099, 1.581, 25.585], [1.088, 5.17, 21.965], [2.85, 7.987, 25.159], [2.849, 1.265, 23.766], [6.563, 0.609, 16.058], [2.798, 8.923, 21.475], [9.85, 2.731, 25.166], [6.349, 2.73, 25.164], [7.974, 2.79, 21.532], [7.871, 1.243, 20.17], [8.098, 4.024, 25.54], [1.07, 2.672, 21.605], [2.848, 3.988, 23.583], [0.845, 6.787, 18.047], [3.79, 6.094, 17.776], [4.598, 0.149, 24.052], [1.095, 6.837, 25.588], [6.349, 1.265, 23.77], [6.255, 8.674, 21.525], [1.082, 6.444, 20.264], [8.099, 1.582, 25.586], [2.744, 3.894, 21.508], [1.116, 10.437, 21.942], [4.536, 4.948, 21.916], [1.061, 7.851, 21.783], [1.098, 9.276, 25.525], [6.152, 3.992, 17.787], [8.099, 0.152, 24.053], [7.394, 3.235, 16.324], [7.89, 7.189, 18.641], [4.364, 6.353, 19.852], [2.849, 2.731, 25.162], [4.483, 7.749, 21.564], [6.309, 7.605, 17.179], [2.47, 7.86, 15.849], [2.031, 9.899, 13.951], [4.618, 0.822, 20.218], [2.594, 5.071, 19.924], [4.57, 1.052, 18.476], [7.764, 8.494, 16.598], [2.246, 6.449, 16.907], [4.449, 3.128, 16.957], [8.288, 6.348, 20.188], [5.275, 5.625, 12.421], [7.056, 2.292, 18.539], [3.297, 2.116, 20.72], [9.309, 1.316, 15.79], [6.412, 5.832, 16.868], [1.843, 5.116, 15.924], [8.148, 7.873, 21.534], [4.082, 7.54, 13.559], [4.56, 10.278, 21.949], [7.809, 1.5, 16.796], [8.411, 0.298, 18.252], [6.244, 10.169, 20.107], [3.444, 0.23, 16.188], [7.548, 4.739, 19.463], [0.762, 0.573, 14.941], [9.799, 2.048, 20.02], [3.173, 1.813, 16.985], [0.306, 9.615, 16.466], [9.617, 8.878, 17.902]]}, "structure_after_r2SCAN": {"cell_angstrom": [10.5, 10.5, 31.0], "elements": "O O Si O Si O O O O O Si Si O O O O O O O Si O O Si O O O O O Si O O O O Si O Si O Si O O Si O O O Si O O O Si O Si Si Si Si Si O O O O O O O O O Si Si Si Si O Si O Si Hf O O O Hf Hf O O O O O O Hf Hf O O O O O O O O O O O O O O O Hf Hf O O Hf Hf O O Hf Hf O O O Hf O O Hf Hf Hf O Hf O O O O O Hf O O Hf Hf O Hf O O O O Hf Hf O O Hf Hf O W O O W O O O W O W O O O O O O O O O W O O O O Ce O W O Ce", "tags": "000100110111100000111011001101010000010101100100101111111100111110000000112212212121222121111221222222112111122221221122112121122211211112121112111111111111111111111111111111", "positions_angstrom": [[3.497, 2.172, 6.507], [4.709, 10.22, 8.834], [0.591, 2.062, 8.869], [7.49, 2.571, 9.557], [2.102, 1.363, 6.517], [1.678, 7.81, 5.409], [0.655, 2.118, 10.481], [3.291, 3.843, 12.017], [9.574, 1.588, 8.525], [8.657, 0.462, 10.705], [6.935, 4.005, 9.96], [9.43, 5.188, 11.592], [5.596, 3.732, 10.81], [1.025, 2.388, 5.851], [9.637, 4.157, 6.6], [4.038, 8.484, 6.061], [7.383, 0.137, 8.476], [5.687, 0.768, 6.667], [4.825, 7.864, 11.028], [4.48, 4.726, 11.409], [10.271, 5.913, 10.401], [10.448, 8.305, 9.142], [4.635, 1.02, 9.845], [8.028, 4.705, 10.923], [1.365, 6.654, 7.789], [8.922, 6.267, 8.22], [8.325, 7.682, 10.502], [2.334, 7.842, 10.063], [2.509, 8.99, 6.167], [8.908, 9.231, 12.636], [2.26, 10.498, 5.642], [3.325, 1.435, 10.731], [4.19, 7.248, 8.438], [8.236, 1.189, 9.344], [9.948, 6.637, 5.874], [6.011, 10.142, 7.808], [7.526, 5.428, 6.18], [3.809, 7.18, 9.984], [5.747, 3.474, 6.582], [5.274, 9.988, 13.509], [4.978, 2.168, 7.121], [9.103, 6.416, 12.642], [10.212, 3.881, 12.21], [4.911, 2.234, 8.764], [9.001, 5.64, 6.728], [6.808, 7.737, 12.725], [5.216, 6.1, 6.542], [1.629, 1.094, 8.065], [0.351, 2.392, 12.032], [0.963, 3.523, 8.228], [5.276, 7.276, 12.497], [9.473, 7.052, 9.522], [5.728, 0.732, 12.651], [3.271, 2.249, 12.16], [8.298, 7.771, 12.143], [3.745, 5.602, 10.284], [5.546, 8.226, 16.035], [1.763, 2.065, 12.82], [6.573, 4.87, 8.634], [2.074, 9.091, 7.72], [7.324, 0.973, 12.953], [5.724, 0.67, 11.005], [9.937, 1.233, 12.785], [4.581, 1.859, 13.026], [8.646, 0.311, 12.297], [6.244, 4.941, 7.027], [4.938, 7.596, 7.069], [1.471, 7.997, 8.715], [6.199, 8.6, 7.342], [1.042, 6.544, 6.19], [1.518, 5.007, 5.907], [0.704, 3.779, 6.626], [10.292, 9.094, 21.56], [3.324, 10.306, 20.098], [6.728, 6.504, 23.876], [10.228, 3.981, 23.686], [6.76, 4.177, 21.336], [8.478, 5.389, 24.168], [8.473, 9.268, 25.622], [0.363, 10.028, 19.819], [6.728, 3.98, 23.684], [8.546, 5.233, 22.017], [3.227, 6.504, 23.878], [10.262, 5.185, 20.138], [4.977, 5.39, 24.168], [1.476, 0.142, 24.154], [8.481, 6.829, 25.688], [8.654, 10.453, 21.888], [10.227, 1.261, 23.868], [6.17, 2.146, 20.939], [3.075, 7.631, 19.961], [5.808, 7.91, 18.793], [2.351, 1.773, 18.45], [4.975, 9.269, 25.626], [4.977, 6.828, 25.691], [2.361, 2.297, 15.826], [6.724, 9.232, 23.672], [4.976, 4.015, 25.637], [10.228, 6.507, 23.866], [4.975, 1.573, 25.683], [10.228, 9.235, 23.67], [6.728, 7.979, 25.259], [4.058, 9.138, 14.836], [5.519, 4.451, 19.613], [3.227, 9.23, 23.672], [10.171, 3.677, 21.532], [1.572, 1.176, 20.312], [10.225, 7.608, 20.055], [6.749, 6.541, 20.793], [1.476, 5.389, 24.167], [10.228, 7.977, 25.253], [1.478, 4.016, 25.639], [1.477, 1.573, 25.685], [1.463, 5.173, 22.063], [3.227, 7.978, 25.259], [3.226, 1.256, 23.867], [6.808, 0.578, 16.23], [3.172, 8.93, 21.571], [10.227, 2.723, 25.266], [6.727, 2.722, 25.264], [8.351, 2.804, 21.624], [8.258, 1.26, 20.272], [8.476, 4.015, 25.64], [1.448, 2.689, 21.696], [3.225, 3.98, 23.683], [1.214, 6.766, 18.149], [4.173, 6.085, 17.863], [4.975, 0.14, 24.152], [1.472, 6.828, 25.688], [6.727, 1.256, 23.87], [6.632, 8.69, 21.624], [1.461, 6.452, 20.371], [8.477, 1.573, 25.687], [3.128, 3.907, 21.61], [1.496, 10.443, 22.032], [4.919, 4.941, 22.027], [1.435, 7.858, 21.884], [1.476, 9.268, 25.625], [6.514, 4.006, 17.887], [8.477, 0.143, 24.153], [7.707, 3.193, 16.412], [8.265, 7.2, 18.714], [4.748, 6.383, 19.92], [3.227, 2.722, 25.262], [4.864, 7.765, 21.649], [6.692, 7.615, 17.236], [2.824, 7.889, 16.0], [2.328, 9.979, 14.106], [4.991, 0.834, 20.321], [2.982, 5.096, 20.033], [4.939, 1.117, 18.59], [8.15, 8.538, 16.696], [2.618, 6.445, 17.013], [4.805, 3.147, 17.049], [8.65, 6.352, 20.252], [5.29, 5.653, 12.427], [7.42, 2.3, 18.648], [3.668, 2.119, 20.839], [9.547, 1.236, 15.827], [6.823, 5.836, 16.963], [2.226, 5.128, 16.001], [8.52, 7.88, 21.62], [4.205, 7.61, 13.616], [4.939, 10.285, 22.048], [8.09, 1.465, 16.909], [8.777, 0.309, 18.353], [6.61, 10.182, 20.196], [3.87, 0.223, 16.346], [7.924, 4.75, 19.532], [1.009, 0.637, 15.001], [10.176, 2.071, 20.123], [3.544, 1.823, 17.079], [0.721, 9.681, 16.605], [10.029, 8.896, 17.991]]}, "run_times": ["melt and quench of 2 cells with the learned potential PET-MAD, 64 runs (174 atoms): 2,205 to 5,605 s each on 4 vCPUs (AMD EPYC, Intel Xeon).", "r²SCAN relaxation, 128 runs (174 atoms): 479 to 16,549 s each on 16 vCPUs (AMD EPYC, Intel Xeon).", "HSE06 single point, 4 runs (174 atoms): 662 to 1,140 s each on 16 vCPUs (AMD EPYC, Intel Xeon)."]}